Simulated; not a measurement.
{"formula": "Zr4CoPdP2", "space_group": "Pm", "property": "magnetic moments under pressure", "method": {"name": "r²SCAN, from cells of slightly less and more volume with the shape and atoms relaxed, at 0 K", "program": "dft", "known_error": "In our tests of r²SCAN on three strongly magnetic metals, the net moment's fall with pressure was within 12% of the measured one in two of them, but three times too small in YFe₂, and in 29 crystals whose d ln m/d ln V was 1 or more, another meta-GGA found no magnetic order in half, and typically differed by a factor of two in the rest."}, "notes": ["The remaining notes are on the crystal's structure and ground state.", "r²SCAN puts the magnetic metals Cr, Fe and Co too low in energy beside many of their compounds, so one that has been made can seem unstable, most of all where that element is among its competing phases.", "r²SCAN can give a metal moments that are too large, or that the real one lacks, and can choose the wrong order."], "structure": {"cell": {"a": 5.308, "b": 3.694, "c": 7.586, "beta": 110.06}, "sites": [["Zr", "1a", 0, 0, 0], ["Zr", "1a", 0.4995, 0, 0.4798], ["Zr", "1b", 0.0628, 0.5, 0.6232], ["Zr", "1b", 0.5698, 0.5, 0.1442], ["Co", "1a", 0.9247, 0, 0.3586], ["Pd", "1b", 0.6448, 0.5, 0.7708], ["P", "1a", 0.4038, 0, 0.8627], ["P", "1b", 0.138, 0.5, 0.2747]], "relaxed_in": "r²SCAN", "starting_structure": "a calculated one from the Open Quantum Materials Database"}, "values": {"log_moment_slope_with_log_volume": 5.13, "hydrostatic_bulk_modulus_GPa": 151}, "ground_state": {"method": "r²SCAN", "program": "dft", "energy_above_hull_meV_per_atom": 61, "magnetic_order": "antiferromagnetic"}, "notes_on_the_results": {"notes": ["With 2% less and more volume (steps of 0.02 in ln V), and the shape and atoms relaxed, in the same magnetic order, the pressure changes by +3.15 and −2.90 GPa, which is a bulk modulus of 151 GPa. Each 1% of volume changes a by 0.30%, b by 0.28% and c by 0.39%, and the angles too.", "The integral of the spin density's size, which is 0.20 μB per atom, changes by −11.23% when squeezed and by +9.30% when stretched, so d ln m/d ln V is 5.13."]}, "run_times": {"this_property": ["r²SCAN relaxation in a fixed cell, 7 runs (16 atoms, 384 k-points, spin-polarised): from 1.8 min (3 steps) to 7.1 min (4 steps) on 16 vCPUs, summing to 33 min."]}}